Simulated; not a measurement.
{"formula": "Cs2RbScBi2", "space_group": "Ibam", "property": "band gap", "method": {"name": "HSE06, without phonons or spin–orbit coupling, but for the values that name the coupling", "program": "dft", "known_error": "In our tests on 56 compounds of Tl, Pb or Bi, HSE06 without spin–orbit coupling missed the measured gap by 0.5 eV on average, and was usually too wide."}, "notes": ["The change that spin–orbit coupling makes to the gap is from HSE06 made self-consistent with it.", "In our tests on 16 gaps under 4 eV, HSE06 with the coupling was 0.2 eV narrower than measured on average, and it can be 1 eV narrower in an ionic crystal."], "values": {"band_gap_eV": 1.07, "gap_type": "direct", "valence_top_at": "Γ", "conduction_bottom_at": "Γ", "least_direct_gap_eV": 1.07, "band_gap_with_spin_orbit_eV": 0.88, "least_direct_gap_with_spin_orbit_eV": 0.88}, "structure": {"cell": {"a": 8.495, "b": 17.155, "c": 7.58}, "sites": [["Cs", "8j", 0.2497, 0.3213, 0], ["Rb", "4a", 0, 0, 0.25], ["Sc", "4b", 0.5, 0, 0.25], ["Bi", "8j", 0.1863, 0.5951, 0]], "relaxed_in": "r²SCAN+rVV10", "starting_structure": "a calculated one from the Alexandria database"}, "ground_state": {"method": "r²SCAN+rVV10", "program": "dft", "energy_above_hull_meV_per_atom": 0, "band_gap_eV": 0.91, "band_gap_with_spin_orbit_eV": 0.74, "magnetic_order": "none"}, "notes_on_the_results": {"notes": ["The coupling changes the ground state's gap by at most a third, and on average narrows its direct gaps by under a third of the least one, so the bands are taken not to be inverted by it."]}, "run_times": {"this_property": ["HSE06 single point with band energies, 2 runs (12 atoms, 32 k-points, bands at 4 k-points): 15 to 34 s each on 32 vCPUs.", "HSE06 single point with band energies (12 atoms, 9 k-points, bands at 6 k-points): 16 s on 16 vCPUs (AMD EPYC).", "HSE06+SOC single point (12 atoms, 32 k-points): 2.5 min on 32 vCPUs (Intel Xeon).", "Together these used 1.9 vCPU-hours."]}}